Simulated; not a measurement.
{"formula": "Nb2NiSeS4", "space_group": "Cmcm", "property": "plasma frequency and Fermi velocity", "method": {"name": "r²SCAN+rVV10", "program": "The DFT code and BoltzTraP2 26.3.1", "known_error": "In our tests on 28 metals, its plasma frequencies missed the measured ones by 13% in the median and were mostly too high, most of all in the magnets Fe and FeSn, at 1.7 and 2.6 times the measured."}, "notes": ["BoltzTraP2 interpolated the bands from 5869 irreducible k-points. The sums over the Fermi surface are at 300 K, without spin–orbit coupling. The plasma frequency is Drude's, unscreened. All electrons are taken to have one mean free path λ, which isn't calculated. Correlations that make electrons heavier are left out."], "caution": "Some of these results are doubtful; see the notes after them.", "structure": {"cell": {"a": 3.419, "b": 12.283, "c": 15.307}, "sites": [["Ni", "4c", 0, 0.2081, 0.25], ["Nb", "8f", 0, 0.2723, 0.6066], ["Se", "4c", 0, 0.8395, 0.25], ["S", "8f", 0, 0.0935, 0.1404], ["S", "8f", 0, 0.3557, 0.0456]], "relaxed_in": "r²SCAN+rVV10", "starting_structure": "a calculated one, made by putting other elements into a structure from the Materials Project or the Crystallography Open Database and relaxing it with the learned potential PET-OMat"}, "values": {"plasma_frequency_eV": 1.08, "rms_fermi_velocity_1e5_m_per_s": 2.04, "resistivity_times_mean_free_path_1e-16_ohm_m2": 94.9, "lowest_plasma_frequency_eV": 0.27, "highest_plasma_frequency_eV": 1.65, "resistivity_times_mean_free_path_along_best_axis_1e-16_ohm_m2": 42.6, "resistivity_times_mean_free_path_along_worst_axis_1e-16_ohm_m2": 910}, "ground_state": {"method": "r²SCAN+rVV10", "program": "dft", "energy_above_hull_meV_per_atom": 65, "magnetic_order": "none"}, "notes_on_the_results": {"notes": ["The plasma frequency is 1.65 eV along a, 0.84 along c and 0.27 along b, with a root mean square of 1.08. On their own k-mesh, these sums have 0.22 states per eV and atom at the Fermi level.", "The resistivity times λ is 42.6 × 10⁻¹⁶ Ω m² along a, 142 along c and 910 along b, with a harmonic mean of 94.9.", "In this method it has few carriers, whose number rests on a slight overlap of the bands, so these figures are only rough."]}, "run_times": {"this_property": ["r²SCAN+rVV10 single point with band energies, 18 runs (16 atoms, 160 k-points): from 14 s (bands at 68 k-points) to 59 s (bands at 978 k-points) on 16 vCPUs (AMD EPYC), summing to 14 min.", "BoltzTraP2, band interpolation and Boltzmann transport, 5 runs (16 atoms, 9 bands): from 3 s (68 irreducible k-points) to 33 s (2,128 irreducible k-points) on 4 vCPUs (AMD EPYC), summing to 49 s.", "BoltzTraP2, band interpolation and Boltzmann transport (16 atoms, 9 bands, 5,869 irreducible k-points): 2.1 min on 32 vCPUs (AMD EPYC).", "Together these used 4.8 vCPU-hours."]}}